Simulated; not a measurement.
{"material": "amorphous In₆₄Zn₂₁Ga₉Sn₆ oxide", "nominal_atomic_percent": {"Ga": 3.71, "In": 26.39, "O": 58.76, "Sn": 2.47, "Zn": 8.66}, "how_its_cells_were_made": "The learned potential PET-MAD-S 1.6 cooled 6 melts of about 100 atoms (starting temperature 3000 to 3400 K) at 65 to 200 K/ps, with its pressure corrected to DFT's, to 45% of their starting temperature, and then to 300 K in a few ps. VASP, in r²SCAN+rVV10 without spin, then relaxed each glass's atoms and volume at 0 K. Springs kept the hot anions from pairing. So fast a quench leaves more disorder than a real glass has, and the composition may really crystallise or unmix.", "cell": "Number 4 of 6. One cell's values scatter about the glass's.", "atoms_in_the_cell": {"Ga": 4, "In": 26, "O": 59, "Sn": 3, "Zn": 8}, "structure": {"method": "A learned potential's quench, last relaxed in r²SCAN+rVV10 by our DFT code.", "cubic_cell_side_angstrom": 10.885, "positions_angstrom": {"Ga": [[0.38, 0.3, 3.6], [2.8, 10.67, 10.7], [2.37, 2.99, 2.78], [4.73, 3.92, 1.2]], "In": [[9.1, 7.52, 3.78], [3.22, 2.07, 7.59], [9.05, 10.33, 5.99], [7.08, 8.78, 0.73], [10.81, 7.56, 6.42], [5.84, 0.21, 5.59], [2.91, 9.04, 2.81], [8.77, 0.73, 1.24], [1.32, 4.82, 7.52], [2.58, 6.25, 4.26], [8.6, 10.69, 8.97], [5.74, 8.13, 3.95], [1.14, 5.96, 1.37], [6.34, 2.79, 7.43], [7.46, 7.69, 6.74], [1.39, 2.87, 10.35], [5.23, 3.51, 4.51], [5.91, 1.1, 10.38], [0.16, 2.05, 6.63], [2.75, 9.75, 5.98], [5.24, 0.82, 2.47], [9.52, 7.54, 9.43], [1.87, 7.68, 9.07], [10.85, 9.21, 0.83], [8.34, 2.34, 4.72], [9.29, 3.11, 9.85]], "O": [[8.91, 8.89, 7.75], [5.89, 2.49, 1.05], [1.92, 9.82, 1.16], [0.9, 1.94, 2.86], [10.17, 8.92, 4.89], [8.74, 2.55, 2.58], [4.28, 7.45, 2.54], [0.34, 9.07, 9.64], [8.01, 1.44, 10.15], [7.06, 3.82, 5.64], [3.03, 6.29, 7.9], [7.18, 9.36, 5.37], [5.65, 7.6, 7.9], [3.93, 5.0, 5.28], [6.87, 10.78, 1.42], [4.3, 0.31, 0.63], [6.54, 10.34, 9.16], [4.56, 10.15, 6.99], [9.82, 3.63, 5.63], [3.62, 7.81, 5.34], [1.39, 8.78, 7.21], [8.89, 9.62, 10.8], [0.0, 3.27, 8.52], [5.72, 4.53, 2.68], [5.48, 4.95, 8.02], [9.02, 6.59, 5.69], [2.94, 3.52, 1.03], [8.19, 6.25, 8.17], [10.09, 0.96, 4.92], [5.29, 8.4, 10.66], [4.73, 10.05, 3.79], [9.73, 5.74, 2.9], [7.43, 7.93, 2.64], [1.58, 4.64, 3.18], [0.19, 6.49, 8.34], [0.95, 5.93, 5.62], [1.5, 7.42, 2.85], [7.78, 6.96, 10.65], [0.18, 4.31, 0.52], [6.19, 6.69, 5.38], [4.79, 2.09, 6.13], [2.57, 6.52, 10.75], [10.42, 7.17, 0.55], [3.92, 2.29, 3.35], [1.97, 0.99, 9.63], [7.85, 3.76, 8.47], [1.86, 10.26, 4.14], [10.11, 10.4, 2.37], [1.84, 3.22, 6.32], [10.42, 1.78, 0.26], [2.63, 3.74, 8.91], [10.11, 0.44, 7.7], [8.08, 4.41, 0.2], [3.12, 9.41, 9.34], [4.98, 2.06, 8.83], [6.5, 1.53, 4.01], [1.89, 0.6, 6.89], [7.62, 1.06, 6.55], [5.21, 5.25, 10.77]], "Sn": [[5.0, 9.21, 8.78], [4.61, 6.34, 6.61], [6.94, 5.38, 9.51]], "Zn": [[3.85, 5.1, 9.35], [4.3, 7.02, 0.65], [8.51, 4.85, 6.62], [0.95, 10.51, 8.37], [8.96, 5.92, 1.12], [10.76, 4.8, 4.37], [10.49, 3.03, 1.88], [7.3, 3.65, 1.89]]}}, "density": {"method": "The volume that VASP's r²SCAN+rVV10 gave after the learned potential's quench.", "known_error": "It was 4% from the measured density (root mean square) in 45 oxide glasses and dense films.", "g_per_cm3": 6.55}, "thermal_conductivity": {"method": "Calculated by the harmonic theory of Allen and Feldman, in r²SCAN+rVV10 without spin, by our plane-wave PAW DFT code. That relaxed the cell's atoms again at its volume, to 0.003 eV/Å, and found its force constants by perturbation theory, at 500 eV and Γ. They were interpolated to 4×4×4 wavevectors, with the long-ranged forces of the Born charges. A mode's diffusivity sums its couplings to the others by the heat flux, and we gave that sum's delta function a Gaussian's standard deviation of 0.99 meV, which is four spacings of the lower half of the modes. The modes have Bose–Einstein statistics, and the structure is frozen at every temperature. Anharmonicity, the long free paths of sound waves, any electrons' heat and a film's interfaces are left out.", "known_error": "It usually reads low, and it failed its check on films. For about 55 bulk oxide glasses at room temperature, it gave a median 0.8 of the measured value, and 0.65 to 1.1 for eight in ten. About a quarter of those were measured as diffusivities, which we multiplied by our own heat capacities. For 19 oxide and nitride films the median was 0.8 too, but that range was 0.5 to 1.6, and it predicted the changes between one laboratory's films no better than assuming none. In–Zn and In–Ga–Zn oxides read 0.45 to 0.75, and no oxide of Hf or Zr could be checked. Other temperatures are nearly unchecked, and the cold values can be much lower still, as Si₃N₄'s was at 100 K.", "cautions": ["Some of these results are doubtful; see the notes after them."], "at_300_k_w_per_m_k": 0.824, "along_x_y_and_z_at_300_k_w_per_m_k": [0.872, 0.774, 0.828], "by_temperature_w_per_m_k": {"100 K": 0.472, "150 K": 0.618, "200 K": 0.715, "250 K": 0.78, "300 K": 0.824, "400 K": 0.877, "500 K": 0.904, "600 K": 0.92}, "notes_on_the_results": {"cautions": ["In this cell, the Bragg reflections are near or over our limit for a glass, so there may be some crystalline order."]}}, "dielectric_response": {"method": "Perturbation theory in r²SCAN+rVV10 by our DFT code, on a shifted 2×2×2 mesh, with the ions' part from the harmonic modes at Γ. One soft mode can dominate that part in a cell.", "known_error": "These weren't themselves checked against measurements. In 356 oxide cells both constants were a median 2% above those of a method in VASP, whose static constant erred by about 25% against measured oxides. That one was 1.6 to 1.8 times too high for five of nine films with much La or Zr, and only 0.4 to 0.6 of the four highest measured constants, those of Nb₂O₅, SrTa₂O₆, LaLuO₃ and a bismuth borate.", "electronic_dielectric_constant": 4.34, "static_dielectric_constant": 14.7, "mean_born_charges_e": {"Ga": 2.93, "In": 3.24, "O": -2.12, "Sn": 3.99, "Zn": 2.16}}, "notes_on_the_results": {"remarks": ["1 of the 6 melts showed Bragg peaks at first, and ended amorphous only when cooled again, faster."]}, "run_times": ["r²SCAN+rVV10 relaxation, perturbation theory with a field and Allen–Feldman sums in our DFT code (100 atoms): 774 s on 16 vCPUs (AMD EPYC)."]}